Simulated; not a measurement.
{"series": "BN* → B* + N*, on the clean faces of conductors", "what_changes": "the face", "about": "These values are gathered from the members' own records, and the series may have further members that aren't given here. A pair of members is compared in the methods that have both. The methods disagree on it if two put it in opposite orders, each by more than any stated margin, and it's otherwise too close to tell if one is within that margin. Signs are counted likewise. A percentage is null where the mean size is within the margin. Agreement between methods doesn't show that they're right.", "quantities": [{"quantity": "the reaction's energy, in eV", "methods_and_checks": ["Plane-wave PAW DFT. rev-vdW-DF2 made the structures and vibrations, from starts that learned potentials proposed, and r²SCAN+rVV10, optB88-vdW and RPBE are single points on those structures. optB88-vdW is close kin to rev-vdW-DF2, so their agreement shows little, and RPBE has no dispersion, so it binds large fragments too weakly. A star marks what is adsorbed. Each fragment is alone in its cell on a clean face, where a film that grows is crowded and rough. Energies are electronic, with no zero-point energy unless they say so. Against 9 binding energies of H, O and small molecules on Ru, Rh and Ir, derived from measurements, the mean absolute error was 0.33 eV (29% of the mean size) in rev-vdW-DF2, 0.49 (43%) in r²SCAN+rVV10, 0.33 (29%) in optB88-vdW and 0.29 (25%) in RPBE. In rev-vdW-DF2, all of them were too strong. RPBE's error is mostly that of NH₃ and two alkanes, which it binds too weakly or not at all. In rev-vdW-DF2, 7 differences between them of over 0.2 eV (0.61 on average) were 25% off, and 100% had the right sign. So rev-vdW-DF2 missed our pass mark (0.2 eV and 25%, with differences under 50% off and 85% right in sign). Trends between faces are barely tested. No measured case had a halogen, a precursor or a large ligand, or was on Mo or a compound. No measured case had B, Si, P, a bare cluster or a C–C scission, and the error in an energy of formation grows with each atom."], "members": [{"member": "Al₃Sc(111)", "note": "B* moves an atom of the slab by 1.28 Å, so it doesn't simply lie on the face as that was cut. B* has an atom of B sunk below the slab's outer ones, and lies 0.09 eV in rev-vdW-DF2 under its lowest pose without that. Sites under a face weren't sought, so another face's or fragment's may have been missed.", "rev-vdW-DF2": 0.47, "r²SCAN+rVV10": 0.67, "optB88-vdW": 0.43, "RPBE": 0.48}, {"member": "Al₃Ta(110)", "rev-vdW-DF2": 1.45, "r²SCAN+rVV10": 1.6, "optB88-vdW": 1.43, "RPBE": 1.56}, {"member": "Al₃Ti(110)", "note": "B* moves an atom of the slab by 1.06 Å, so it doesn't simply lie on the face as that was cut.", "rev-vdW-DF2": 0.74, "r²SCAN+rVV10": 0.86, "optB88-vdW": 0.66, "RPBE": 0.91}, {"member": "C54-TiSi₂(111)", "note": "BN* moves an atom of the slab by 1.19 Å, so it doesn't simply lie on the face as that was cut. B* moves an atom of the slab by 1.21 Å, so it doesn't simply lie on the face as that was cut.", "rev-vdW-DF2": -0.1, "r²SCAN+rVV10": -0.11, "optB88-vdW": -0.16, "RPBE": -0.08}, {"member": "CoAl(110)", "rev-vdW-DF2": 0.14, "r²SCAN+rVV10": 0.0, "optB88-vdW": 0.22, "RPBE": 0.32}, {"member": "CoSi(100)", "note": "N* has a moment, but r²SCAN+rVV10 would make the whole slab a magnet. So that method ran without spin, and its energy includes rev-vdW-DF2's change with spin, of -0.01 eV.", "rev-vdW-DF2": 1.37, "r²SCAN+rVV10": 1.27, "optB88-vdW": 1.34, "RPBE": 1.48}, {"member": "CoSi₂(111)", "note": "N* moves an atom of the slab by 0.81 Å, so it doesn't simply lie on the face as that was cut.", "rev-vdW-DF2": 1.51, "r²SCAN+rVV10": 1.42, "optB88-vdW": 1.65, "RPBE": 1.5}, {"member": "CsCl-type RuSi(110)", "note": "BN* moves an atom of the slab by 1.51 Å, so it doesn't simply lie on the face as that was cut.", "rev-vdW-DF2": 0.84, "r²SCAN+rVV10": 0.79, "optB88-vdW": 1.11, "RPBE": 1.05}, {"member": "Ir(111)", "rev-vdW-DF2": -0.4, "r²SCAN+rVV10": -0.48, "optB88-vdW": -0.37, "RPBE": -0.35}, {"member": "Ir(211)", "rev-vdW-DF2": -0.01, "r²SCAN+rVV10": -0.16, "optB88-vdW": 0.04, "RPBE": -0.13}, {"member": "IrAl(110)", "rev-vdW-DF2": 0.68, "r²SCAN+rVV10": 0.63, "optB88-vdW": 0.69, "RPBE": 0.74}, {"member": "IrSi(011)", "rev-vdW-DF2": 2.2, "r²SCAN+rVV10": 2.46, "optB88-vdW": 2.23, "RPBE": 2.16}, {"member": "MnP-type RhSi(011)", "rev-vdW-DF2": 2.08, "r²SCAN+rVV10": 2.1, "optB88-vdW": 2.13, "RPBE": 1.98}, {"member": "Mo(110)", "rev-vdW-DF2": 0.49, "r²SCAN+rVV10": 0.4, "optB88-vdW": 0.49, "RPBE": 0.4}, {"member": "Mo(321)", "rev-vdW-DF2": 0.65, "r²SCAN+rVV10": 0.63, "optB88-vdW": 0.66, "RPBE": 0.55}, {"member": "NbSi₂(10-12)", "note": "N* moves an atom of the slab by 0.78 Å, so it doesn't simply lie on the face as that was cut.", "rev-vdW-DF2": -0.08, "r²SCAN+rVV10": -0.04, "optB88-vdW": -0.15, "RPBE": -0.04}, {"member": "NiAl(110)", "rev-vdW-DF2": 0.7, "r²SCAN+rVV10": 0.63, "optB88-vdW": 0.7, "RPBE": 0.83}, {"member": "NiSi(111)", "rev-vdW-DF2": 0.4, "r²SCAN+rVV10": 0.39, "optB88-vdW": 0.43, "RPBE": 0.28}, {"member": "NiSi₂(111)", "rev-vdW-DF2": 2.01, "r²SCAN+rVV10": 2.49, "optB88-vdW": 1.88, "RPBE": 1.9}, {"member": "PtSi(011)", "note": "N* moves an atom of the slab by 1.58 Å, so it doesn't simply lie on the face as that was cut.", "rev-vdW-DF2": 2.31, "r²SCAN+rVV10": 2.13, "optB88-vdW": 2.31, "RPBE": 2.18}, {"member": "Rh(111)", "rev-vdW-DF2": -0.24, "r²SCAN+rVV10": -0.35, "optB88-vdW": -0.2, "RPBE": -0.18}, {"member": "Rh(211)", "rev-vdW-DF2": 0.01, "r²SCAN+rVV10": -0.14, "optB88-vdW": 0.11, "RPBE": 0.03}, {"member": "RhAl(110)", "rev-vdW-DF2": 0.94, "r²SCAN+rVV10": 0.93, "optB88-vdW": 0.94, "RPBE": 1.05}, {"member": "Ru(0001)", "rev-vdW-DF2": -0.36, "r²SCAN+rVV10": -0.49, "optB88-vdW": -0.34, "RPBE": -0.3}, {"member": "Ru(10-15)", "rev-vdW-DF2": 0.13, "r²SCAN+rVV10": -0.01, "optB88-vdW": 0.2, "RPBE": 0.11}, {"member": "RuAl(100)", "rev-vdW-DF2": 1.43, "r²SCAN+rVV10": 1.71, "optB88-vdW": 1.44, "RPBE": 1.24}, {"member": "TaSi₂(10-12)", "note": "N* moves an atom of the slab by 0.77 Å, so it doesn't simply lie on the face as that was cut.", "rev-vdW-DF2": -0.15, "r²SCAN+rVV10": -0.14, "optB88-vdW": -0.21, "RPBE": -0.13}, {"member": "tetragonal MoSi₂(112)", "note": "B* moves an atom of the slab by 1.0 Å, so it doesn't simply lie on the face as that was cut. B* has an atom of B sunk below the slab's outer ones, and lies 0.69 eV in rev-vdW-DF2 under its lowest pose without that. Sites under a face weren't sought, so another face's or fragment's may have been missed. N* moves distant atoms of the slab by up to 0.46 Å, so its energy may include a change of the face itself.", "rev-vdW-DF2": -0.16, "r²SCAN+rVV10": -0.14, "optB88-vdW": -0.19, "RPBE": -0.05}, {"member": "tetragonal WSi₂(112)", "note": "BN* moves an atom of the slab by 1.45 Å, so it doesn't simply lie on the face as that was cut. B* has an atom of B sunk below the slab's outer ones, and lies 0.58 eV in rev-vdW-DF2 under its lowest pose without that. Sites under a face weren't sought, so another face's or fragment's may have been missed.", "rev-vdW-DF2": -0.04, "r²SCAN+rVV10": 0.12, "optB88-vdW": -0.02, "RPBE": 0.02}, {"member": "γ-TiAl(110)", "rev-vdW-DF2": -0.17, "r²SCAN+rVV10": -0.25, "optB88-vdW": -0.2, "RPBE": -0.03}, {"member": "δ-Ni₂Si(100)", "rev-vdW-DF2": 1.18, "r²SCAN+rVV10": 1.15, "optB88-vdW": 1.2, "RPBE": 1.18}], "agreement": {"margin": 0.05, "all methods but RPBE": {"on_each_member's_sign": {"agree": 25, "disagree": 1, "too_close_to_tell": 5}, "on_each_pair's_order": {"agree": 411, "disagree": 14, "too_close_to_tell": 40}}, "all methods": {"on_each_member's_sign": {"agree": 23, "disagree": 1, "too_close_to_tell": 7}, "on_each_pair's_order": {"agree": 405, "disagree": 19, "too_close_to_tell": 41}}, "r²SCAN+rVV10 against rev-vdW-DF2": {"on_each_member's_sign": {"agree": 25, "disagree": 0, "too_close_to_tell": 6}, "on_each_pair's_order": {"agree": 423, "disagree": 10, "too_close_to_tell": 32}, "mean_difference": 0.00161, "mean_absolute_difference_as_percent_of_the_mean_size": 14.6, "mean_absolute_difference_in_changes_between_members_as_percent_of_their_mean_size": 17.2}, "optB88-vdW against rev-vdW-DF2": {"on_each_member's_sign": {"agree": 28, "disagree": 0, "too_close_to_tell": 3}, "on_each_pair's_order": {"agree": 435, "disagree": 1, "too_close_to_tell": 29}, "mean_difference": 0.0139, "mean_absolute_difference_as_percent_of_the_mean_size": 6.5, "mean_absolute_difference_in_changes_between_members_as_percent_of_their_mean_size": 8.2}, "RPBE against rev-vdW-DF2": {"on_each_member's_sign": {"agree": 25, "disagree": 0, "too_close_to_tell": 6}, "on_each_pair's_order": {"agree": 430, "disagree": 5, "too_close_to_tell": 30}, "mean_difference": 0.0206, "mean_absolute_difference_as_percent_of_the_mean_size": 11.5, "mean_absolute_difference_in_changes_between_members_as_percent_of_their_mean_size": 12.9}}}, {"quantity": "the barrier, as the rise from the reactants to the highest of them, the top and the products, in eV", "methods_and_checks": ["Plane-wave PAW DFT. rev-vdW-DF2 made the structures and vibrations, from starts that learned potentials proposed, and r²SCAN+rVV10, optB88-vdW and RPBE are single points on those structures. optB88-vdW is close kin to rev-vdW-DF2, so their agreement shows little, and RPBE has no dispersion, so it binds large fragments too weakly. A star marks what is adsorbed. Each fragment is alone in its cell on a clean face, where a film that grows is crowded and rough. Energies are electronic, with no zero-point energy unless they say so. Against 15 barriers of small molecules on Ru, Rh, Ir and NiAl, derived from measurements (three are those of functionals that match molecular beams, one of them RPBE), the mean absolute error was 0.41 eV (46% of the mean size) in rev-vdW-DF2, 0.50 (55%) in r²SCAN+rVV10, 0.35 (39%) in optB88-vdW and 0.16 (18%) in RPBE. On average rev-vdW-DF2 put the 7 from the gas 0.56 eV (77%) too low, the 5 splittings on the surface 0.29 eV (31%) too low and the 3 recombinations 0.28 eV (22%) too high. In rev-vdW-DF2, 29 differences between them of over 0.2 eV (0.87 on average) were 58% off, and 86% had the right sign. So rev-vdW-DF2 missed our pass mark (0.2 eV and 25%, with differences under 50% off and 85% right in sign). RPBE met it. Trends between faces are barely tested. No measured case had a halogen, a precursor or a large ligand, or was on Mo or a silicide. No measured case had B, Si, P, a bare cluster or a C–C scission, and the error in an energy of formation grows with each atom."], "members": [{"member": "Al₃Sc(111)", "note": "B* moves an atom of the slab by 1.28 Å, so it doesn't simply lie on the face as that was cut. B* has an atom of B sunk below the slab's outer ones, and lies 0.09 eV in rev-vdW-DF2 under its lowest pose without that. Sites under a face weren't sought, so another face's or fragment's may have been missed. The top moves an atom of the slab by 1.26 Å, so it doesn't simply lie on the face as that was cut.", "rev-vdW-DF2": 1.21, "r²SCAN+rVV10": 1.47, "optB88-vdW": 1.23, "RPBE": 1.19}, {"member": "Al₃Ta(110)", "rev-vdW-DF2": 1.93, "r²SCAN+rVV10": 2.1, "optB88-vdW": 1.91, "RPBE": 2.0}, {"member": "Al₃Ti(110)", "note": "B* moves an atom of the slab by 1.06 Å, so it doesn't simply lie on the face as that was cut.", "rev-vdW-DF2": 1.18, "r²SCAN+rVV10": 1.2, "optB88-vdW": 1.14, "RPBE": 1.33}, {"member": "C54-TiSi₂(111)", "note": "BN* moves an atom of the slab by 1.19 Å, so it doesn't simply lie on the face as that was cut. B* moves an atom of the slab by 1.21 Å, so it doesn't simply lie on the face as that was cut. The top moves an atom of the slab by 0.77 Å, so it doesn't simply lie on the face as that was cut. ", "rev-vdW-DF2": 1.35, "r²SCAN+rVV10": 1.44, "optB88-vdW": 1.28, "RPBE": 1.35}, {"member": "CoAl(110)", "rev-vdW-DF2": 1.5, "r²SCAN+rVV10": 1.44, "optB88-vdW": 1.5, "RPBE": 1.57}, {"member": "CoSi(100)", "note": "N* has a moment, but r²SCAN+rVV10 would make the whole slab a magnet. So that method ran without spin, and its energy includes rev-vdW-DF2's change with spin, of -0.01 eV. On a rigid slab the saddle has no imaginary mode, so its lowest one is left out of the rates.", "rev-vdW-DF2": 1.76, "r²SCAN+rVV10": 1.78, "optB88-vdW": 1.79, "RPBE": 1.83}, {"member": "CoSi₂(111)", "note": "N* moves an atom of the slab by 0.81 Å, so it doesn't simply lie on the face as that was cut. On a rigid slab the saddle has no imaginary mode, so its lowest one is left out of the rates.", "rev-vdW-DF2": 1.89, "r²SCAN+rVV10": 2.12, "optB88-vdW": 1.95, "RPBE": 1.73}, {"member": "CsCl-type RuSi(110)", "note": "On the lowest proposed path DFT couldn't converge this step's saddle, so the barrier is only an estimate, which may be too high or too low. BN* moves an atom of the slab by 1.51 Å, so it doesn't simply lie on the face as that was cut. The top moves an atom of the slab by 1.37 Å, so it doesn't simply lie on the face as that was cut.", "rev-vdW-DF2": 1.37, "r²SCAN+rVV10": 1.55, "optB88-vdW": 1.49, "RPBE": 1.55}, {"member": "Ir(111)", "rev-vdW-DF2": 1.07, "r²SCAN+rVV10": 1.1, "optB88-vdW": 1.06, "RPBE": 1.06}, {"member": "Ir(211)", "rev-vdW-DF2": 1.28, "r²SCAN+rVV10": 1.29, "optB88-vdW": 1.28, "RPBE": 1.23}, {"member": "IrAl(110)", "rev-vdW-DF2": 1.66, "r²SCAN+rVV10": 1.76, "optB88-vdW": 1.66, "RPBE": 1.65}, {"member": "IrSi(011)", "rev-vdW-DF2": 2.75, "r²SCAN+rVV10": 2.96, "optB88-vdW": 2.85, "RPBE": 2.7}, {"member": "MnP-type RhSi(011)", "rev-vdW-DF2": 2.79, "r²SCAN+rVV10": 2.95, "optB88-vdW": 2.87, "RPBE": 2.76}, {"member": "Mo(110)", "rev-vdW-DF2": 1.37, "r²SCAN+rVV10": 1.39, "optB88-vdW": 1.4, "RPBE": 1.31}, {"member": "Mo(321)", "rev-vdW-DF2": 1.52, "r²SCAN+rVV10": 1.62, "optB88-vdW": 1.57, "RPBE": 1.52}, {"member": "NbSi₂(10-12)", "note": "N* moves an atom of the slab by 0.78 Å, so it doesn't simply lie on the face as that was cut. The top moves an atom of the slab by 0.97 Å, so it doesn't simply lie on the face as that was cut.", "rev-vdW-DF2": 0.94, "r²SCAN+rVV10": 1.03, "optB88-vdW": 0.91, "RPBE": 0.95}, {"member": "NiAl(110)", "rev-vdW-DF2": 1.79, "r²SCAN+rVV10": 1.82, "optB88-vdW": 1.76, "RPBE": 1.86}, {"member": "NiSi(111)", "note": "The minimum just after the top lies 0.24 eV below the products apart, so the way back from there is that much higher. ", "rev-vdW-DF2": 1.57, "r²SCAN+rVV10": 1.65, "optB88-vdW": 1.63, "RPBE": 1.52}, {"member": "NiSi₂(111)", "note": "The top moves an atom of the slab by 1.18 Å, so it doesn't simply lie on the face as that was cut. The minimum just after the top lies 0.24 eV below the products apart, so the way back from there is that much higher.", "rev-vdW-DF2": 2.24, "r²SCAN+rVV10": 2.49, "optB88-vdW": 2.2, "RPBE": 2.23}, {"member": "PtSi(011)", "note": "N* moves an atom of the slab by 1.58 Å, so it doesn't simply lie on the face as that was cut. The top moves an atom of the slab by 1.53 Å, so it doesn't simply lie on the face as that was cut. The minimum just after the top lies 0.27 eV below the products apart, so the way back from there is that much higher. ", "rev-vdW-DF2": 2.75, "r²SCAN+rVV10": 2.75, "optB88-vdW": 2.61, "RPBE": 2.72}, {"member": "Rh(111)", "rev-vdW-DF2": 1.15, "r²SCAN+rVV10": 1.18, "optB88-vdW": 1.19, "RPBE": 1.17}, {"member": "Rh(211)", "rev-vdW-DF2": 1.2, "r²SCAN+rVV10": 1.22, "optB88-vdW": 1.28, "RPBE": 1.09}, {"member": "RhAl(110)", "rev-vdW-DF2": 1.79, "r²SCAN+rVV10": 1.9, "optB88-vdW": 1.79, "RPBE": 1.83}, {"member": "Ru(0001)", "rev-vdW-DF2": 1.05, "r²SCAN+rVV10": 1.06, "optB88-vdW": 1.08, "RPBE": 1.08}, {"member": "Ru(10-15)", "rev-vdW-DF2": 1.5, "r²SCAN+rVV10": 1.54, "optB88-vdW": 1.51, "RPBE": 1.43}, {"member": "RuAl(100)", "rev-vdW-DF2": 2.22, "r²SCAN+rVV10": 2.44, "optB88-vdW": 2.28, "RPBE": 2.14}, {"member": "TaSi₂(10-12)", "note": "N* moves an atom of the slab by 0.77 Å, so it doesn't simply lie on the face as that was cut.", "rev-vdW-DF2": 0.88, "r²SCAN+rVV10": 0.92, "optB88-vdW": 0.89, "RPBE": 0.89}, {"member": "tetragonal MoSi₂(112)", "note": "B* moves an atom of the slab by 1.0 Å, so it doesn't simply lie on the face as that was cut. B* has an atom of B sunk below the slab's outer ones, and lies 0.69 eV in rev-vdW-DF2 under its lowest pose without that. Sites under a face weren't sought, so another face's or fragment's may have been missed. N* moves distant atoms of the slab by up to 0.46 Å, so its energy may include a change of the face itself. The top moves an atom of the slab by 0.85 Å, so it doesn't simply lie on the face as that was cut.", "rev-vdW-DF2": 1.34, "r²SCAN+rVV10": 1.51, "optB88-vdW": 1.31, "RPBE": 1.42}, {"member": "tetragonal WSi₂(112)", "note": "BN* moves an atom of the slab by 1.45 Å, so it doesn't simply lie on the face as that was cut. B* has an atom of B sunk below the slab's outer ones, and lies 0.58 eV in rev-vdW-DF2 under its lowest pose without that. Sites under a face weren't sought, so another face's or fragment's may have been missed. The top moves an atom of the slab by 0.87 Å, so it doesn't simply lie on the face as that was cut.", "rev-vdW-DF2": 1.33, "r²SCAN+rVV10": 1.6, "optB88-vdW": 1.33, "RPBE": 1.35}, {"member": "γ-TiAl(110)", "rev-vdW-DF2": 0.83, "r²SCAN+rVV10": 0.92, "optB88-vdW": 0.8, "RPBE": 0.92}, {"member": "δ-Ni₂Si(100)", "note": "On a rigid slab the saddle has no imaginary mode, so its lowest one is left out of the rates. The top moves an atom of the slab by 1.15 Å, so it doesn't simply lie on the face as that was cut.", "rev-vdW-DF2": 1.88, "r²SCAN+rVV10": 2.02, "optB88-vdW": 1.78, "RPBE": 1.75}], "agreement": {"margin": 0.05, "all methods but RPBE": {"on_each_member's_sign": {"agree": 31, "disagree": 0}, "on_each_pair's_order": {"agree": 404, "disagree": 8, "too_close_to_tell": 53}}, "all methods": {"on_each_member's_sign": {"agree": 31, "disagree": 0}, "on_each_pair's_order": {"agree": 391, "disagree": 22, "too_close_to_tell": 52}}, "r²SCAN+rVV10 against rev-vdW-DF2": {"on_each_member's_sign": {"agree": 31, "disagree": 0}, "on_each_pair's_order": {"agree": 416, "disagree": 6, "too_close_to_tell": 43}, "mean_difference": 0.101, "mean_absolute_difference_as_percent_of_the_mean_size": 6.6, "mean_absolute_difference_in_changes_between_members_as_percent_of_their_mean_size": 17.4}, "optB88-vdW against rev-vdW-DF2": {"on_each_member's_sign": {"agree": 31, "disagree": 0}, "on_each_pair's_order": {"agree": 417, "disagree": 0, "too_close_to_tell": 48}, "mean_difference": 0.00774, "mean_absolute_difference_as_percent_of_the_mean_size": 2.7, "mean_absolute_difference_in_changes_between_members_as_percent_of_their_mean_size": 10.7}, "RPBE against rev-vdW-DF2": {"on_each_member's_sign": {"agree": 31, "disagree": 0}, "on_each_pair's_order": {"agree": 412, "disagree": 8, "too_close_to_tell": 45}, "mean_difference": 0.00129, "mean_absolute_difference_as_percent_of_the_mean_size": 3.6, "mean_absolute_difference_in_changes_between_members_as_percent_of_their_mean_size": 14.5}}}]}